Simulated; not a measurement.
{"property": "capture of carriers at a defect's level", "host": "α-Al₂O₃", "formula": "Al2O3", "space_group": "R-3c", "defect": "Hf on a site of Al next to Si on a site of Al", "symbol": "Hf_Al–Si_Al", "level": "(-2/-3)", "method": "Every value is calculated by DFT, and not measured, in our plane-wave PAW DFT code. Each is under its method's name: the screened hybrid HSE06; DD-r²SCAN, which is r²SCAN with a share of 1/ε∞ = 0.322 of unscreened exact exchange; the middle-range hybrid HISS; or plain r²SCAN, whose gap is too narrow. The cell has 190 sites, on r²SCAN's lattice, with one mean-value k-point and smooth cutoffs centred on 510 eV (HSE06 and HISS) and 540 eV (DD-r²SCAN and r²SCAN). Each charge's start came from a search of many sites, shapes and spins in r²SCAN and HSE06, on an earlier build. HSE06 relaxed those starts. To find two states that a downhill path joins, one charge's structure is then given the other charge and relaxed. Each method relaxed both states at those spins, and followed each along the line through the minima, with closed shells kept unpolarised. Lower electronic states were searched for at both minima's structures, and not at the other points. The points take a looser SCF tolerance than the default, which moved a test's energy by under 0.2 meV. Where the carrier leaves its orbital on the defect, the difference of the two curves is extended as a straight line. Levels have Kumagai and Oba's correction (Phys. Rev. B 89, 195205), and count from that method's own band edges. The ions beyond the cell are added, as a second vibration that a point charge displaces, to the relaxation energies, Huang–Rhys factors, light, barriers and cross-sections. Cross-sections follow Alkauskas, Yan and Van de Walle (Phys. Rev. B 90, 075202), on each method's anharmonic curves. All take HSE06's electron–phonon coupling with the bands within 26 meV of the edge, uncorrected for the cell's charge, and a point charge's Sommerfeld factor at HSE06's harmonic mean mass. That analysis is by our own code. There is no spin–orbit coupling, dispersion term, vibrational entropy or narrowing of the gap by vibrations.", "lab_check": {"result": "This kind missed most of the marks that were set before it was compared with measurements. Only its levels passed. The figures are HSE06's, mostly for Si, Ge and GaN, and no gate oxide or silicon nitride was checked.", "levels": "Passed in HSE06 and DD-r²SCAN, and missed in the other two. 55 of 57 were found, and missed by 0.13 eV on average (10% of the gap), and by up to 0.67. DD-r²SCAN's missed by 0.13, HISS's by 0.18 and r²SCAN's by 0.28. Differences within a host missed by 0.14 eV, which is 90% of their mean size, though those over 0.2 eV had the right sign in 93% of pairs. The only three in oxides (Ga₂O₃ and ZnO) were all about 0.4 eV too shallow (34 to 71% of their depth). HSE06's gaps of GaN and AlN are 8% too narrow, and the other hybrids' 5 to 16% too wide. Oxides' gaps may be further off.", "relaxation_energies": "Missed. 20 were too large by 0.17 eV on average (53% of the measured mean), as an offset and not a factor, and the other hybrids' were larger still. In GaN about 0.07 eV of that comes from how the measured ones are defined. Changes within a host were good to 28%, and those over 0.1 eV had the right sign in 96% of pairs. Ten phonon energies were 37% too low, largely as they leave out the ions beyond the cell.", "light": "Missed. All 16 energies were too low, by 0.45 eV on average (17%; DD-r²SCAN's missed by 12% and HISS's by 11%) and by up to 1.3 in ZnO, though changes over 0.2 eV within a host all had the right sign. Ten widths in GaN were within 11% on average, but their order was unreliable.", "cross_sections": "Missed badly. 30 of 44 got a value. The 16 that release under three times their relaxation energy were off by a median factor of 10, and by up to 10⁵. The other 14 were off by a median factor of about 6,000, and by up to 10¹⁰ or more, nearly all too low, as were all 7 at attractive centres.", "barriers": "Missed. The cross-sections' own had a value for only 11, which missed by 0.02 eV on average, or as much as their size. Of the 16 classical barriers on the curves, 8 were under 0.1 eV, and the rest were 0.12 to 2.3 eV. So a high barrier or a small cross-section here doesn't show that the real capture is slow."}, "known_error": "A random sample, of 69 levels of 25 defects, was repeated in HSE06 in a cell about twice as large, at one k-point. In gaps over 2 eV the levels moved by 0.3% of the gap on average, the relaxation energies by 1.5% of their mean and the barriers by 5% of theirs. In narrower gaps those were 1.3%, 7% and 27%, the last mostly in a few cases. Cross-sections typically moved under twofold, but at worst by over 10⁵ (in Ge). By the later, fuller set of those repeats, about one in nine distances between the minima, and one in seven Huang–Rhys factors, moved by 10% or more. Searching 26 crossings in all coordinates changed their barriers by about 20% of their mean, and lowered 5 by over 0.1 eV. In a small cell, VASP's HSE06 repeated 172 sums of the two relaxation energies to 0.3% of their mean in the wider gaps, and to 0.5% in the narrower. In one more it ended in another electronic state, and was 55% higher. A barrier that rests on an extended curve is rough. Searching 61 defects again, with three times the random moves, found a lower state at 7 of their 183 stable charges (4%).", "definitions": "Q is the mass-weighted distance along the straight line from the higher charge's minimum (x = 0) to the lower's (x = 1). A charge's relaxation energy is its energy at the other's structure above its own minimum. Its phonon energy is from the cell's curvature along Q about that minimum, and its Huang–Rhys factor counts the phonons in its relaxation. A barrier on the curves is the least classical energy at which the two states meet, with the carrier at its band's edge. Tunnelling or a crossing off the line can make a real activation energy far lower, and a repulsive centre's field adds to it. Marcus's is (released − λ)²/4λ, for the mean relaxation energy λ, where the two are within twofold. A capture is inverted if it releases more than the final charge's relaxation energy. Light's energies are vertical ones, between the level and that band's edge. They're given where they lie in the gap and both charges keep the carrier on the defect, and don't show that it glows. A width is at half height, for a Gaussian. It takes one vibration along the line for all those in the cell, and so is narrower than they would give wherever soft and stiff ones both take part. A cross-section is for direct capture by many phonons alone, into one final structure, and is the coefficient over √(3kT/m), with the density-of-states mass. It leaves out capture through excited or hydrogen-like states, other vibrations, Auger capture and light, so a real one can be far larger. The carrier is taken to be in its band, though many oxides trap holes by themselves. A host's atom between the sites, with an empty site beside it, has sometimes just swung aside by about 1 Å, with its bonds whole. A small v is a vacancy.", "notes_with_values_in_HSE06_unless_they_name_another_method": ["Some of these results are doubtful; see the notes after them."], "band_gap_eV": {"HSE06": 8.11, "DD-r²SCAN": 10.15, "HISS": 9.45, "r²SCAN": 7.15}, "level_above_valence_band_eV": {"HSE06": 7.32, "DD-r²SCAN": 8.35, "HISS": 8.0, "r²SCAN": 6.48}, "distance_between_the_minima_u½Å": {"HSE06": 1.97, "DD-r²SCAN": 2.07, "HISS": 2.08, "r²SCAN": 1.93}, "longest_move_of_an_atom_Å": {"HSE06": 0.17, "DD-r²SCAN": 0.18, "HISS": 0.18, "r²SCAN": 0.17}, "part_of_each_relaxation_energy_from_ions_beyond_the_cell_eV": 0.39, "states": [{"charge": -2, "net_spin_μB": 0, "structure_in_HSE06": "One Si lies between the sites, with 3 O at 1.72 to 1.95 Å. One Hf lies on a 6-fold site of Al, with 6 O at 1.93 to 2.18 Å. A 6-fold site of Al is empty, 1.30 Å from the Si and 2.52 Å from the Hf. Those two atoms are 2.63 Å apart. Of the host's other atoms, these have drawn apart: O–Al from 1.97 to 2.83 Å.", "relaxation_energy_eV": {"HSE06": 1.35, "DD-r²SCAN": 1.41, "HISS": 1.42, "r²SCAN": 1.31}, "phonon_energy_meV": {"HSE06": 45, "DD-r²SCAN": 45, "HISS": 45, "r²SCAN": 45}, "Huang_Rhys_factor": {"HSE06": 25.0, "DD-r²SCAN": 26.0, "HISS": 26.0, "r²SCAN": 24.0}}, {"charge": -3, "net_spin_μB": 1, "structure_in_HSE06": "One Si lies between the sites, with 3 O at 1.75 to 2.09 Å. One Hf lies 0.35 Å from a 6-fold site of Al, with 6 O at 1.97 to 2.25 Å and 1 Si at 2.46 Å. A 6-fold site of Al is empty, 1.24 Å from the Si and 2.46 Å from the Hf. Those two atoms are 2.46 Å apart. Of the host's other atoms, these have drawn apart: O–Al from 1.97 to 2.82 Å.", "relaxation_energy_eV": {"HSE06": 1.37, "DD-r²SCAN": 1.45, "HISS": 1.45, "r²SCAN": 1.34}, "phonon_energy_meV": {"HSE06": 48, "DD-r²SCAN": 47, "HISS": 47, "r²SCAN": 48}, "Huang_Rhys_factor": {"HSE06": 24.0, "DD-r²SCAN": 26.0, "HISS": 26.0, "r²SCAN": 23.0}}], "electron_capture": {"reaction": "Hf_Al–Si_Al(-2) + e⁻ → Hf_Al–Si_Al(-3)", "centre": "repulsive", "energy_released_eV": {"HSE06": 0.8, "DD-r²SCAN": 1.8, "HISS": 1.45, "r²SCAN": 0.67}, "barrier_on_the_curves_eV": {"HSE06": 0.06, "DD-r²SCAN": 0.02, "HISS": 0.0, "r²SCAN": 0.09}, "Marcus's_barrier_eV": {"HSE06": 0.06, "DD-r²SCAN": 0.02, "HISS": 0.0, "r²SCAN": 0.08}, "emitted_light_eV": {"DD-r²SCAN": 0.35}, "absorbed_light_that_frees_the_carrier_eV": {"HSE06": 2.14, "DD-r²SCAN": 3.21, "HISS": 2.87, "r²SCAN": 1.97}, "direct_multiphonon_cross_section_at_300_K_cm²": {"HSE06": 1.4e-20, "DD-r²SCAN": 6.9e-20, "HISS": 1.1e-19, "r²SCAN": 5.8e-21}, "its_range_among_the_hybrids_in_decades": 0.9, "in_HSE06": {"coupling_eV_per_u½Å": 0.011, "coupling_taken_at": "Hf_Al–Si_Al(-3)", "Sommerfeld_factor_at_300_K": 0.00023, "coefficient_at_300_K_cm³_per_s": 2.5e-13, "cross_section_cm²": {"150 K": 8.4e-22, "450 K": 5.3e-20}, "its_activation_energy_near_300_K_eV": 0.09}}, "hole_capture": {"reaction": "Hf_Al–Si_Al(-3) + h⁺ → Hf_Al–Si_Al(-2)", "centre": "attractive", "energy_released_eV": {"HSE06": 7.32, "DD-r²SCAN": 8.35, "HISS": 8.0, "r²SCAN": 6.48}, "barrier_on_the_curves_eV": {"HSE06": "over 2.5", "DD-r²SCAN": "over 2.5", "HISS": "over 2.5", "r²SCAN": "over 2.5"}, "Marcus's_barrier_eV": {"HSE06": "over 2.5", "DD-r²SCAN": "over 2.5", "HISS": "over 2.5", "r²SCAN": "over 2.5"}, "emitted_light_eV": {"HSE06": 5.97, "DD-r²SCAN": 6.94, "HISS": 6.58, "r²SCAN": 5.18}, "its_width_at_0_K_eV": {"HSE06": 0.68, "DD-r²SCAN": 0.69, "HISS": 0.69, "r²SCAN": 0.67}, "absorbed_light_that_frees_the_carrier_eV": {"DD-r²SCAN": 9.79}, "doubts_on_the_cross_section": "In HSE06 the capture releases over three times its relaxation energy, where one vibration gives far too little, and other routes usually take over. An attractive centre often captures much faster through its hydrogen-like states.", "direct_multiphonon_cross_section_at_300_K_cm²": {"HSE06": "under 1e-24", "DD-r²SCAN": "under 1e-24", "HISS": "under 1e-24", "r²SCAN": "under 1e-24"}, "in_HSE06": {"coupling_eV_per_u½Å": 0.051, "coupling_taken_at": "Hf_Al–Si_Al(-2)", "Sommerfeld_factor_at_300_K": 46.0}}, "agreement_between_methods": {"the_level_lies": {"in the gap's upper half": "HSE06, DD-r²SCAN, HISS and r²SCAN"}, "the_lower_barrier_on_the_curves_is": {"the electron's": "HSE06, DD-r²SCAN, HISS and r²SCAN"}, "the_electron's_capture_is": {"not inverted": "HSE06, HISS and r²SCAN", "inverted": "DD-r²SCAN"}, "the_hole's_capture_is": {"inverted": "HSE06, DD-r²SCAN, HISS and r²SCAN"}, "range_of_λ_among_the_hybrids_as_percent_of_its_mean": 6}, "atoms_in_HSE06": {"orbital_that_takes_the_carrier": "By Löwdin's projections at x = 0.5 and one k-point, which can make like atoms differ, it has 37% on Hf1 (mostly d), 19% on Si1 (mostly p), 11% on Al2 (mostly p), 6% on O1 (mostly p), 5% on O3 (mostly p) and 5% on O4 (mostly p), and 0% on the half of the atoms that is furthest from the defect.", "bonds_and_near_distances_that_change_most_Å_from_-2_to_-3": ["O3–Si1 1.856 → 2.051", "Si1–Hf1 2.63 → 2.46", "O2–Si1 1.946 → 2.094", "O11–Al1 2.191 → 2.289", "O3–Al4 1.928 → 1.845", "O8–Al2 2.145 → 2.224", "Al3–O3 1.939 → 1.862"], "columns": "atom | place at x = 0, in Å from the defect's middle | move to x = 1, in Å | moments at x = 0 and 1, in μB | Bader charges likewise", "nearest_atoms": ["Si1 | 0.52 0.23 0.94 | -0.05 -0.05 -0.09 | 0.00 0.23 | 0.82 0.28", "Hf1 | -1.35 -0.72 -0.66 | 0.04 0.01 0.06 | 0.00 0.25 | 2.32 2.18", "O1 | 0.48 -1.31 0.17 | 0.00 -0.13 0.02 | 0.00 0.09 | -1.64 -1.64", "O2 | 2.43 0.35 0.59 | 0.11 -0.03 -0.01 | 0.00 0.02 | -1.71 -1.71", "O3 | 0.08 2.00 0.64 | -0.07 0.16 0.02 | 0.00 0.06 | -1.73 -1.72", "O4 | -0.62 0.65 -1.80 | -0.06 -0.02 -0.10 | 0.00 0.06 | -1.55 -1.59", "O5 | -0.78 -2.49 -1.66 | -0.01 -0.01 -0.01 | 0.00 0.00 | -1.65 -1.66", "O6 | 1.62 1.85 -1.75 | -0.02 0.00 0.00 | 0.00 0.00 | -1.71 -1.71", "O7 | -2.26 -2.18 0.64 | -0.04 -0.05 -0.01 | 0.00 0.04 | -1.66 -1.68", "O8 | -2.55 0.51 0.65 | 0.00 0.04 -0.03 | 0.00 0.02 | -1.67 -1.66", "O9 | -3.30 -0.73 -1.62 | 0.00 0.02 -0.01 | 0.00 0.00 | -1.66 -1.68", "O10 | 1.69 -0.82 -1.87 | -0.02 0.00 0.01 | 0.00 0.00 | -1.70 -1.71", "Al1 | 0.80 0.42 3.33 | 0.01 -0.01 -0.10 | 0.00 0.00 | 2.53 2.52", "Al2 | -1.59 -0.82 2.03 | 0.02 -0.03 0.01 | 0.00 0.12 | 2.50 2.44", "Al3 | -1.66 1.89 1.47 | 0.02 0.01 -0.03 | 0.00 0.01 | 2.58 2.59", "Al4 | 0.81 3.28 1.89 | -0.02 0.02 0.00 | 0.00 0.00 | 2.58 2.58", "O11 | 0.09 1.78 4.90 | 0.00 0.01 0.01 | 0.00 0.00 | -1.72 -1.72"]}, "curves_in_HSE06": {"columns": "x | Q in u½Å | the cell's energy in eV above its own minimum, of Hf_Al–Si_Al(-2) | of Hf_Al–Si_Al(-3). Brackets mark a point that the curve leaves out, as one charge's electrons are changing their state there or before it, and a dash one that wasn't obtained.", "points": ["-1.57 | -3.10 | 2.622 | –", "-1.18 | -2.32 | 1.415 | –", "-0.78 | -1.54 | 0.609 | (2.566)", "-0.38 | -0.76 | 0.143 | 1.783", "0.00 | 0.00 | 0.000 | 0.977", "0.25 | 0.49 | 0.060 | 0.564", "0.50 | 0.99 | 0.238 | 0.256", "0.75 | 1.48 | 0.535 | 0.065", "1.00 | 1.97 | 0.952 | 0.000", "1.37 | 2.70 | 1.786 | 0.147", "1.74 | 3.43 | 2.904 | 0.607", "2.11 | 4.17 | 4.318 | 1.405", "2.51 | 4.95 | 6.101 | 2.597"]}, "repeats": {"HSE06_in_80_sites_at_one_k_point": {"level_above_valence_band_eV": 7.45, "distance_u½Å": 1.87, "relaxation_energies_eV": [1.34, 1.37], "barriers_eV": {"electron": 0.09, "hole": "over 2.5"}, "sum_of_that_cell's_own_two_relaxation_energies_at_those_structures_eV": {"HSE06 in our DFT code": 1.661, "HSE06 in VASP 6.6.1, at 600 eV": 1.67, "the RPA on HSE06's orbitals, in our DFT code, for which one k-point is rough, above all in a narrow gap": 1.666}}, "HSE06_in_380_sites_at_one_k_point": {"level_above_valence_band_eV": 7.3, "distance_u½Å": 2.01, "relaxation_energies_eV": [1.36, 1.38], "barriers_eV": {"electron": 0.06, "hole": "over 2.5"}, "cross_sections_at_300_K_cm²": {"electron": 2.6e-21, "hole": "under 1e-24"}}, "electron's_barrier_in_HSE06_by_a_search_in_all_coordinates_eV": "0.06"}, "host_crystal": {"primitive_cell_Å": ["-4.7596 0.0000 0.0000", "2.3798 -4.1219 0.0000", "-2.3798 1.3740 4.3321"], "supercell_matrix": [[-2, -3, -1], [0, 2, -1], [3, 0, -1]], "nearest_image_Å": 12.7, "means_over_directions_in_r²SCAN": {"optical_permittivity": 3.1, "static_permittivity": 10.1, "mean_longitudinal_optical_phonon_meV": 108}, "masses_of_one_band_and_valley_in_HSE06": {"electron": {"density_of_states": 0.38, "harmonic_mean": 0.38}, "hole": {"density_of_states": 2.1, "harmonic_mean": 0.9}}}, "notes_on_the_results": {"notes_with_values_in_HSE06_unless_they_name_another_method": ["This Hf_Al–Si_Al(-2) lies 0.59 eV above the lowest that was found at that charge, and so is metastable. The level between the two charges' lowest states is at 7.91 eV from the valence band's edge.", "In Hf_Al–Si_Al(-2), Si has left its site.", "At the other charge's structure Hf_Al–Si_Al(-2) has a lower electronic state than the one whose values are given: by 0.06 eV in DD-r²SCAN (net spin 0 μB).", "In Hf_Al–Si_Al(-3), Si has left its site.", "Hf_Al–Si_Al(-3) is never the lowest charge (a negative U), by at least 0.10 eV: -2 and -4 are equal at 7.81 eV from the valence band's edge."]}, "run_times": ["HSE06 relaxation and search for lower electronic states in our DFT code, 4 runs (190 atoms): 22 to 48 s each on one H100.", "HSE06 in our DFT code: both charges' relaxations, the points of both curves, and the searches for lower electronic states, 3 runs (80 to 380 atoms): 93 to 566 s each on one H100.", "HSE06 relaxation of the perfect supercell, and band edges in the primitive cell, in our DFT code, 3 runs (80 to 380 atoms): 9 to 22 s each on one H200.", "HSE06 electron–phonon couplings with the band edges in our DFT code, 2 runs (190 to 380 atoms): 116 to 405 s each on one H100.", "DD-r²SCAN in our DFT code: both charges' relaxations, the points of both curves, and the searches for lower electronic states (190 atoms): 267 s on one H100.", "DD-r²SCAN relaxation of the perfect supercell, and band edges in the primitive cell, in our DFT code (190 atoms): 14 s on one H200.", "HISS in our DFT code: both charges' relaxations, the points of both curves, and the searches for lower electronic states (190 atoms): 253 s on one H100.", "HISS relaxation of the perfect supercell, and band edges in the primitive cell, in our DFT code (190 atoms): 28 s on one H200.", "r²SCAN in our DFT code: both charges' relaxations, the points of both curves, and the searches for lower electronic states (190 atoms): 1,055 s on 32 vCPUs (AMD EPYC 9755).", "r²SCAN relaxation of the perfect supercell, and band edges in the primitive cell, in our DFT code (190 atoms): 12 s on 32 vCPUs (AMD EPYC).", "HSE06 search for the two states' crossing in all coordinates, in our DFT code (190 atoms): 170 s on one H100.", "two points in the RPA on HSE06's orbitals in our DFT code, in the small cell, 2 runs (80 atoms): 99 to 125 s each on one H100."]}